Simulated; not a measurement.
{"formula": "CrNi12Zn3", "space_group": "P4/mmm", "property": "magnetic moments under pressure", "method": {"name": "r²SCAN, from cells of slightly less and more volume with the shape and atoms relaxed, at 0 K", "program": "dft", "known_error": "In our tests of r²SCAN on three strongly magnetic metals, the net moment's fall with pressure was within 12% of the measured one in two of them, but three times too small in YFe₂, and in 29 crystals whose d ln m/d ln V was 1 or more, another meta-GGA found no magnetic order in half, and typically differed by a factor of two in the rest."}, "notes": ["The remaining notes are on the crystal's structure and ground state.", "r²SCAN puts the magnetic metals Cr, Fe and Co too low in energy beside many of their compounds, so one that has been made can seem unstable, most of all where that element is among its competing phases.", "r²SCAN can give a metal moments that are too large, or that the real one lacks, and can choose the wrong order."], "values": {"log_moment_slope_with_log_volume": 1.54, "hydrostatic_bulk_modulus_GPa": 193}, "structure": {"cell": {"a": 3.524, "c": 14.147}, "sites": [["Cr", "1a", 0, 0, 0], ["Ni", "1c", 0.5, 0.5, 0], ["Ni", "1d", 0.5, 0.5, 0.5], ["Ni", "2h", 0.5, 0.5, 0.2491], ["Ni", "4i", 0, 0.5, 0.1234], ["Ni", "4i", 0, 0.5, 0.3744], ["Zn", "1b", 0, 0, 0.5], ["Zn", "2g", 0, 0, 0.2503]], "relaxed_in": "r²SCAN", "starting_structure": "a calculated one from the Alexandria database"}, "ground_state": {"method": "r²SCAN", "program": "dft", "energy_above_hull_meV_per_atom": 11, "magnetic_order": "ferrimagnetic"}, "notes_on_the_results": {"notes": ["With 2% less and more volume (steps of 0.02 in ln V), and the shape and atoms relaxed, in the same magnetic order, the pressure changes by +4.05 and −3.67 GPa, which is a bulk modulus of 193 GPa. Each 1% of volume changes a by 0.34% and c by 0.33%.", "The integral of the spin density's size, which is 0.55 μB per atom, changes by −3.12% when squeezed and by +3.05% when stretched, so d ln m/d ln V is 1.54. The net moment changes by −0.017 and +0.018 μB per formula unit."]}, "run_times": {"this_property": ["r²SCAN relaxation in a fixed cell, 5 runs (16 atoms, 512 k-points, spin-polarised): from 24 s (3 steps) to 70 s (4 steps) on 16 vCPUs, summing to 3.6 min."]}}